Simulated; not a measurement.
{"formula": "KScGe2Cl8", "space_group": "P-1", "property": "relaxed structure and formation energy", "method": {"name": "r²SCAN+rVV10", "program": "dft", "known_error": "On layered crystals in our tests, it missed measured formation enthalpies by 0.08 eV per atom and volumes by 1.9% on average. Its competing phases and elements may have used any of our builds. Put on one zero, their energies agreed within 0.13 meV per atom in nine of ten, but about one magnetic run in fifty ended in another state."}, "notes": ["The hull is built from a list of measured and predicted phases of these elements, in the same method. Most of those were relaxed by a learned potential and then loosely by DFT, which in a few left the potential's cell as it was.", "In our tests the cohesive energies of 22 transition metals missed by 0.4 eV per atom on average, and a compound carries its elements' errors in proportion.", "A label such as Cl1 counts that element's sites, in the structure's order.", "Our list of phases has no other structure of this formula, so none was compared.", "The gap of a halide in r²SCAN+rVV10 is typically 25 to 35% too narrow, by our tests."], "caution": "Some of these results are doubtful; see the notes after them.", "structure": {"cell": {"a": 5.882, "b": 7.012, "c": 8.001, "alpha": 91.07, "beta": 102.75, "gamma": 96.29}, "sites": [["K", "1a", 0, 0, 0], ["Sc", "1b", 0, 0, 0.5], ["Ge", "2i", 0.4732, 0.6164, 0.2611], ["Cl", "2i", 0.147, 0.7136, 0.379], ["Cl", "2i", 0.21, 0.2203, 0.3426], ["Cl", "2i", 0.2633, 0.6253, -0.0127], ["Cl", "2i", 0.3516, 0.0487, 0.7526]], "relaxed_in": "r²SCAN+rVV10", "before_relaxation": {"source": "a calculated one from the Alexandria database", "space_group": "P-1", "cell": {"a": 6.142, "b": 7.138, "c": 8.698, "alpha": 94.5, "beta": 93.73, "gamma": 95.94}, "sites": [["K", "1a", 0, 0, 0], ["Sc", "1b", 0, 0, 0.5], ["Ge", "2i", 0.4604, 0.5933, 0.2682], ["Cl", "2i", 0.195, 0.7043, 0.4403], ["Cl", "2i", 0.2075, 0.1804, 0.3225], ["Cl", "2i", 0.2771, 0.6481, 0.041], ["Cl", "2i", 0.2937, 0.1015, 0.7232]]}}, "values": {"formation_energy_eV_per_atom": -1.673, "energy_above_hull_meV_per_atom": 48, "cohesive_energy_eV_per_atom": 3.65, "band_gap_eV": 3.42, "gap_is_direct": false, "least_direct_gap_eV": 3.49, "density_g_per_cm3": 2.66, "volume_Å3_per_atom": 26.64, "magnetic_order": "none", "dimensions_of_bonding": 2, "is_polar": false, "nearest_neighbours_Å": {"Ge–Cl": 2.27, "Sc–Cl": 2.42, "K–Cl": 3.06}, "neighbours": {"K": "10 Cl (6 at 3.06 to 3.20 and 4 at 3.66 to 3.94 Å) [2 more Cl at 4.50 Å]", "Sc": "6 Cl (2 at 2.42, 2 at 2.53 and 2 at 2.54 Å) [ScCl₆ octahedron]", "Ge": "3 Cl (1 at 2.27 and 2 at 2.47 Å) [GeCl₃ trigonal pyramid]", "Cl1": "1 Ge at 2.47 Å, 1 Sc at 2.53 Å (Ge–Cl–Sc 143°) and 1 K at 3.66 Å", "Cl2": "1 Sc at 2.42 Å and 1 K at 3.06 Å", "Cl3": "1 Ge at 2.27 Å and 1 K at 3.20 Å", "Cl4": "1 Ge at 2.47 Å, 1 Sc at 2.54 Å (Ge–Cl–Sc 105°) and 2 K at 3.16 and 3.94 Å"}, "shortest_distances_of_other_pairs_Å": {"Sc–Ge": 3.98}, "lowest_mixture_of_other_formulas": [{"formula": "KGeCl3", "space_group": "P2_1/m", "share_of_atoms": 0.417, "formation_energy_eV_per_atom": -1.544, "structure_is_by_analogy": true}, {"formula": "ScCl3", "space_group": "R-3", "share_of_atoms": 0.333, "formation_energy_eV_per_atom": -2.51, "structure_is_from": "the Materials Project"}, {"formula": "GeCl4", "space_group": "P2_1/c", "share_of_atoms": 0.208, "formation_energy_eV_per_atom": -1.155, "structure_is_from": "the Materials Project"}, {"formula": "Ge", "share_of_atoms": 0.042}], "energy_above_that_mixture_meV_per_atom": 48}, "notes_on_the_results": {"notes": ["DFT reaches this structure both by itself and after a learned potential has taken the relaxation's first steps. No distortion of lower symmetry was looked for, except any that an order of spins or orbitals brings, so the crystal may be unstable against one.", "The crystal's relaxation moved far from the starting structure.", "Through its 6 Cl, Sc shares corners with 4 Ge. Through its 3 Cl, Ge shares corners with 2 Sc. That count leaves out K.", "The strongest bonds, judged by their lengths, form layers, and the shortest contact between those is Ge–Cl at 3.18 Å.", "The formation energy is relative to bcc K, hcp Sc (ferromagnetic in r²SCAN+rVV10, unlike the real metal; the moments lower that metal by about 40 meV per Sc atom), diamond Ge and Cl₂ molecules.", "No moments survive from a start with parallel spins.", "The band gap is indirect, from the zone-boundary point k = (0.5, 0, −0.5) to the zone-boundary point k = (0.5, 0, 0). The least direct gap lies at the zone-boundary point k = (0, 0.5, 0). Here k is in the reciprocal axes of the conventional cell."]}, "run_times": {"relaxation_and_ground_state": ["The learned potential PET-MAD, first guess at the structure, which DFT may not use (12 atoms): 9 s on 4 vCPUs (Intel Xeon).", "r²SCAN+rVV10 single point, 2 runs (12 atoms, 32 k-points, spin-polarised): 14 s each on 16 vCPUs (Intel Xeon).", "r²SCAN+rVV10 relaxation, 4 runs (12 atoms): from 9 s (24 k-points, 5 steps) to 22 s (32 k-points, 10 steps) on 16 vCPUs (Intel Xeon), summing to 62 s.", "r²SCAN+rVV10 single point with band energies, 2 runs (12 atoms, 36 k-points): 9 s (bands at 45 k-points) and 12 s (bands at 128 k-points) on 16 vCPUs (Intel Xeon).", "Together these used 30 vCPU-minutes."]}}